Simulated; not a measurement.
{"formula": "Ba4YbRu3O12", "space_group": "Cm", "property": "effective masses", "method": {"name": "r²SCAN without spin–orbit coupling or phonons, as the bare bands' conductivity masses, averaged over each edge's carriers at 300 K", "program": "The DFT code and BoltzTraP2 26.3.1", "known_error": "Our tests don't cover masses that fail their checks, or that are from a gap under 0.1 eV."}, "notes": ["Carrier masses, by BoltzTraP2 on the DFT code's bands in r²SCAN without spin–orbit coupling, whose gap is 0.05 eV. They are averaged over the carriers in all of a band edge's valleys at 300 K, with one relaxation time. The figures in these notes are only a guide, and aren't given as values.", "Values are capped at 50 mₑ. A heavier mass is only rough, and the interpolation's noise can make it far too light.", "The remaining notes are on the crystal's structure and ground state.", "The crystal's structure is within 0.1 Å of space group C2/m.", "r²SCAN binds trivalent Yb too weakly, by about 0.6 eV for each Yb atom beyond its usual error, and divalent YbCl₂ by 0.4, in our tests against measurement. It also puts Yb's filled 4f levels too high, which narrows the gap of a compound of divalent Yb or closes it.", "Beside the open 4f shell of trivalent Ce, Eu or Yb, the gap in r²SCAN usually opens at the 4f levels, and was 4 to 8 times too narrow in our tests on five oxides.", "The magnetic orders were compared without spin–orbit coupling, which is strong on Ru, and can change which is lowest.", "r²SCAN can choose the wrong magnetic order, or give one to a crystal that really has none."], "caution": "Some of these results are doubtful; see the notes after them.", "structure": {"cell": {"a": 10.154, "b": 5.889, "c": 10.242, "beta": 109.96}, "sites": [["Ba", "2a", 0, 0, 0], ["Ba", "2a", 0.1534, 0, 0.4643], ["Ba", "2a", 0.4137, 0, 0.2434], ["Ba", "2a", 0.567, 0, 0.7117], ["Yb", "2a", 0.2835, 0, 0.8555], ["Ru", "2a", 0.6986, 0, 0.0936], ["Ru", "2a", 0.7832, 0, 0.3539], ["Ru", "2a", 0.8682, 0, 0.6173], ["O", "2a", 0.0603, 0, 0.7343], ["O", "2a", 0.5062, 0, 0.9759], ["O", "2a", 0.6691, 0, 0.4764], ["O", "2a", 0.9002, 0, 0.2337], ["O", "4b", 0.1606, 0.2664, 0.2227], ["O", "4b", 0.2483, 0.262, 0.9901], ["O", "4b", 0.3186, 0.2631, 0.721], ["O", "4b", 0.4033, 0.2661, 0.4875]], "relaxed_in": "r²SCAN", "starting_structure": "a guess, made by putting other elements into another crystal's structure, and relaxing or resizing it with learned potentials"}, "values": {"electron_mass_mₑ": null, "hole_mass_mₑ": null}, "ground_state": {"method": "r²SCAN", "program": "dft", "energy_above_hull_meV_per_atom": 0, "magnetic_order": "antiferromagnetic"}, "notes_on_the_results": {"notes": ["Electrons: 7.05 mₑ along b, 46.5 at 9° from the normal to the bc plane and 75 at 9° from c, with a harmonic mean of 17.0. Their density-of-states mass, with all bands and valleys, is 9.73 mₑ. At the edge's own wavevector, the next band of its spin lies 0.40 eV higher. Among the states within 0.1 eV of the edge, that vertical distance falls to about 0.21 eV.", "Holes: 4.45 mₑ along b, 790 at 5° from a and 1100 at 5° from the normal to the ab plane, with a harmonic mean of 13.2. Their density-of-states mass, with all bands and valleys, is 10.4 mₑ. At the edge's own wavevector, the next band of its spin lies 0.34 eV lower. Among the states within 0.1 eV of the edge, that vertical distance falls to about 0.28 eV.", "The magnetic cell is twice as large as the crystal's primitive cell. That folds the bands, so the next band can be the same one, brought from another wavevector.", "With a gap under 0.1 eV the masses are unsure, since a slight error in the levels could close it, or change a light mass greatly.", "The remaining notes are on the crystal's structure and ground state.", "The crystal's relaxation began in space group R-3m with 20 atoms in the primitive cell, and didn't keep that symmetry.", "The ground state's band edges weren't searched for again with spin–orbit coupling, so its gap with that may be too wide."]}, "run_times": {"this_property": ["r²SCAN single point with band energies, 7 runs (40 atoms, 196 k-points, spin-polarised): from 2.9 min (bands at 1 k-point) to 12 min (bands at 160 k-points) on 16 vCPUs, summing to 42 min.", "BoltzTraP2, band interpolation and Boltzmann transport (40 atoms, 14 bands, 123 irreducible k-points): 3 s on 4 vCPUs (Intel Xeon).", "Together these used 11 vCPU-hours."]}}